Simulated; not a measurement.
{"series": "Core levels after adsorption of the methylaluminium chlorides on bare α-Al₂O₃(0001)", "what_changes": "the number of Cl", "about": "These values are gathered from the members' own records, and the series may have further members that aren't given here. A pair of members is compared in the methods that have both. The methods disagree on it if two put it in opposite orders, each by more than any stated margin, and it's otherwise too close to tell if one is within that margin. Signs are counted likewise. A percentage is null where the mean size is within the margin. Agreement between methods doesn't show that they're right.", "quantities": [{"quantity": "Al 2p3/2 binding energy from the clean face's vacuum level, in eV", "methods_and_checks": ["Plane-wave PAW DFT in VASP 6.6.1, as the difference of total energies with and without a core hole, corrected on a surface for the hole's periodic images. Each functional takes the same structure, which r²SCAN+rVV10 in our DFT code relaxed, mostly from a learned potential's proposal. Each element's binding energies are tied to one measured line, so the functionals' agreement on their size shows little, and it's their changes between members that test them. The runs have a frozen core, and on our test molecules r²SCAN's 2p shifts of Al, Si, P and S were on average 6 to 7% larger than all-electron PySCF's, by up to 0.6 eV, and some metals' were off by as large a share or more. A small shift whose initial- and final-state parts nearly cancel can be off by a larger one. A member with unlike atoms of an element gives the sort that its note names. Unless the quantity names an element, that atom can be of another element from one member to the next, as the one that binds comes first. Outside metals each face has its own zero, its vacuum level, so a change of binding energy between faces includes that of their potentials, and spectra wouldn't show it as it stands. Members can differ in their site and coverage, and their own records have the known errors."], "members": [{"member": "AlMe3", "note": "2p3/2 of Al in AlMe3, bonded to 3 C, and to 3 O of the surface; its sort is unchecked against measurements", "r²SCAN": 79.88, "HSE06": 79.82, "PBEsol": 79.63}, {"member": "AlMe2Cl", "note": "2p3/2 of Al in AlMe2Cl, bonded to 2 C and Cl, and to 3 O of the surface; its sort is unchecked against measurements", "r²SCAN": 80.08, "HSE06": 80.01, "PBEsol": 79.81}, {"member": "AlMeCl2", "note": "2p3/2 of Al in AlMeCl2, bonded to C and 2 Cl, and to 3 O of the surface; its sort is unchecked against measurements", "r²SCAN": 80.34, "HSE06": 80.27, "PBEsol": 80.05}, {"member": "AlCl3", "note": "2p3/2 of Al in AlCl3, bonded to 3 Cl, and to 3 O of the surface; its sort is unchecked against measurements", "r²SCAN": 80.69, "HSE06": 80.63, "PBEsol": 80.37}], "agreement": {"margin": 0.1, "all methods": {"on_each_member's_sign": {"agree": 4, "disagree": 0}, "on_each_pair's_order": {"agree": 6, "disagree": 0}}, "HSE06 against r²SCAN": {"on_each_member's_sign": {"agree": 4, "disagree": 0}, "on_each_pair's_order": {"agree": 6, "disagree": 0}, "mean_difference": -0.065, "mean_absolute_difference_as_percent_of_the_mean_size": 0.1, "mean_absolute_difference_in_changes_between_members_as_percent_of_their_mean_size": 1.5}, "PBEsol against r²SCAN": {"on_each_member's_sign": {"agree": 4, "disagree": 0}, "on_each_pair's_order": {"agree": 6, "disagree": 0}, "mean_difference": -0.282, "mean_absolute_difference_as_percent_of_the_mean_size": 0.4, "mean_absolute_difference_in_changes_between_members_as_percent_of_their_mean_size": 8.6}}}, {"quantity": "shift of the named atom's line from the free molecule's, in eV", "methods_and_checks": ["Plane-wave PAW DFT in VASP 6.6.1, as the difference of total energies with and without a core hole, corrected on a surface for the hole's periodic images. Each functional takes the same structure, which r²SCAN+rVV10 in our DFT code relaxed, mostly from a learned potential's proposal. Each element's binding energies are tied to one measured line, so the functionals' agreement on their size shows little, and it's their changes between members that test them. The runs have a frozen core, and on our test molecules r²SCAN's 2p shifts of Al, Si, P and S were on average 6 to 7% larger than all-electron PySCF's, by up to 0.6 eV, and some metals' were off by as large a share or more. A small shift whose initial- and final-state parts nearly cancel can be off by a larger one. A member with unlike atoms of an element gives the sort that its note names. Unless the quantity names an element, that atom can be of another element from one member to the next, as the one that binds comes first. Outside metals each face has its own zero, its vacuum level, so a change of binding energy between faces includes that of their potentials, and spectra wouldn't show it as it stands. Members can differ in their site and coverage, and their own records have the known errors."], "members": [{"member": "AlMe3", "note": "2p3/2 of Al in AlMe3, bonded to 3 C, and to 3 O of the surface; counted from free AlMe3's Al bonded to 3 C; its sort is unchecked against measurements", "r²SCAN": 0.54, "HSE06": 0.52, "PBEsol": 0.31}, {"member": "AlMe2Cl", "note": "2p3/2 of Al in AlMe2Cl, bonded to 2 C and Cl, and to 3 O of the surface; counted from free AlMe2Cl's Al bonded to 2 C and Cl; its sort is unchecked against measurements", "r²SCAN": -0.38, "HSE06": -0.42, "PBEsol": -0.56}, {"member": "AlMeCl2", "note": "2p3/2 of Al in AlMeCl2, bonded to C and 2 Cl, and to 3 O of the surface; counted from free AlMeCl2's Al bonded to C and 2 Cl; its sort is unchecked against measurements", "r²SCAN": -1.2, "HSE06": -1.26, "PBEsol": -1.34}, {"member": "AlCl3", "note": "2p3/2 of Al in AlCl3, bonded to 3 Cl, and to 3 O of the surface; counted from free AlCl3's Al bonded to 3 Cl; its sort is unchecked against measurements", "r²SCAN": -1.95, "HSE06": -2.01, "PBEsol": -2.03}], "agreement": {"margin": 0.1, "all methods": {"on_each_member's_sign": {"agree": 4, "disagree": 0}, "on_each_pair's_order": {"agree": 6, "disagree": 0}}, "HSE06 against r²SCAN": {"on_each_member's_sign": {"agree": 4, "disagree": 0}, "on_each_pair's_order": {"agree": 6, "disagree": 0}, "mean_difference": -0.045, "mean_absolute_difference_as_percent_of_the_mean_size": 4.4, "mean_absolute_difference_in_changes_between_members_as_percent_of_their_mean_size": 1.7}, "PBEsol against r²SCAN": {"on_each_member's_sign": {"agree": 4, "disagree": 0}, "on_each_pair's_order": {"agree": 6, "disagree": 0}, "mean_difference": -0.158, "mean_absolute_difference_as_percent_of_the_mean_size": 15.5, "mean_absolute_difference_in_changes_between_members_as_percent_of_their_mean_size": 5.9}}}, {"quantity": "C 1s binding energy from the clean face's vacuum level, in eV", "methods_and_checks": ["Plane-wave PAW DFT in VASP 6.6.1, as the difference of total energies with and without a core hole, corrected on a surface for the hole's periodic images. Each functional takes the same structure, which r²SCAN+rVV10 in our DFT code relaxed, mostly from a learned potential's proposal. Each element's binding energies are tied to one measured line, so the functionals' agreement on their size shows little, and it's their changes between members that test them. The runs have a frozen core, and on our test molecules r²SCAN's 2p shifts of Al, Si, P and S were on average 6 to 7% larger than all-electron PySCF's, by up to 0.6 eV, and some metals' were off by as large a share or more. A small shift whose initial- and final-state parts nearly cancel can be off by a larger one. A member with unlike atoms of an element gives the sort that its note names. Unless the quantity names an element, that atom can be of another element from one member to the next, as the one that binds comes first. Outside metals each face has its own zero, its vacuum level, so a change of binding energy between faces includes that of their potentials, and spectra wouldn't show it as it stands. Members can differ in their site and coverage, and their own records have the known errors."], "members": [{"member": "AlMe3", "note": "1s of C in AlMe3, bonded to 3 H and Al, and to Al of the surface; its sort is unchecked against measurements", "r²SCAN": 289.58, "HSE06": 289.6, "PBEsol": 289.66}, {"member": "AlMe2Cl", "note": "1s of C in AlMe2Cl, bonded to 3 H and Al, and to Al of the surface; its sort is unchecked against measurements", "r²SCAN": 289.52, "HSE06": 289.54, "PBEsol": 289.6}, {"member": "AlMeCl2", "note": "1s of C in AlMeCl2, bonded to 3 H and Al, and to Al of the surface; its sort is unchecked against measurements", "r²SCAN": 289.56, "HSE06": 289.58, "PBEsol": 289.64}], "agreement": {"margin": 0.1, "all methods": {"on_each_member's_sign": {"agree": 3, "disagree": 0}, "on_each_pair's_order": {"agree": 0, "disagree": 0, "too_close_to_tell": 3}}, "HSE06 against r²SCAN": {"on_each_member's_sign": {"agree": 3, "disagree": 0}, "on_each_pair's_order": {"agree": 0, "disagree": 0, "too_close_to_tell": 3}, "mean_difference": 0.02, "mean_absolute_difference_as_percent_of_the_mean_size": 0.0, "mean_absolute_difference_in_changes_between_members_as_percent_of_their_mean_size": null}, "PBEsol against r²SCAN": {"on_each_member's_sign": {"agree": 3, "disagree": 0}, "on_each_pair's_order": {"agree": 0, "disagree": 0, "too_close_to_tell": 3}, "mean_difference": 0.08, "mean_absolute_difference_as_percent_of_the_mean_size": 0.0, "mean_absolute_difference_in_changes_between_members_as_percent_of_their_mean_size": null}}}, {"quantity": "shift from the substrate's own line, of a surface atom that the species has changed, in eV", "methods_and_checks": ["Plane-wave PAW DFT in VASP 6.6.1, as the difference of total energies with and without a core hole, corrected on a surface for the hole's periodic images. Each functional takes the same structure, which r²SCAN+rVV10 in our DFT code relaxed, mostly from a learned potential's proposal. Each element's binding energies are tied to one measured line, so the functionals' agreement on their size shows little, and it's their changes between members that test them. The runs have a frozen core, and on our test molecules r²SCAN's 2p shifts of Al, Si, P and S were on average 6 to 7% larger than all-electron PySCF's, by up to 0.6 eV, and some metals' were off by as large a share or more. A small shift whose initial- and final-state parts nearly cancel can be off by a larger one. A member with unlike atoms of an element gives the sort that its note names. Unless the quantity names an element, that atom can be of another element from one member to the next, as the one that binds comes first. Outside metals each face has its own zero, its vacuum level, so a change of binding energy between faces includes that of their potentials, and spectra wouldn't show it as it stands. Members can differ in their site and coverage, and their own records have the known errors."], "members": [{"member": "AlMe3", "note": "1s of surface O bonded to 3 Al, and to Al of the species; its sort is unchecked against measurements", "r²SCAN": 0.91, "HSE06": 0.92, "PBEsol": 0.88}, {"member": "AlMe2Cl", "note": "1s of surface O bonded to 3 Al, and to Al of the species; its sort is unchecked against measurements", "r²SCAN": 0.95, "HSE06": 0.97, "PBEsol": 0.92}, {"member": "AlMeCl2", "note": "1s of surface O bonded to 3 Al, and to Al of the species; its sort is unchecked against measurements", "r²SCAN": 1.13, "HSE06": 1.15, "PBEsol": 1.09}, {"member": "AlCl3", "note": "1s of surface O bonded to 3 Al, and to Al of the species; its sort is unchecked against measurements", "r²SCAN": 1.19, "HSE06": 1.21, "PBEsol": 1.15}], "agreement": {"margin": 0.1, "all methods": {"on_each_member's_sign": {"agree": 4, "disagree": 0}, "on_each_pair's_order": {"agree": 4, "disagree": 0, "too_close_to_tell": 2}}, "HSE06 against r²SCAN": {"on_each_member's_sign": {"agree": 4, "disagree": 0}, "on_each_pair's_order": {"agree": 4, "disagree": 0, "too_close_to_tell": 2}, "mean_difference": 0.0175, "mean_absolute_difference_as_percent_of_the_mean_size": 1.7, "mean_absolute_difference_in_changes_between_members_as_percent_of_their_mean_size": 2.9}, "PBEsol against r²SCAN": {"on_each_member's_sign": {"agree": 4, "disagree": 0}, "on_each_pair's_order": {"agree": 4, "disagree": 0, "too_close_to_tell": 2}, "mean_difference": -0.035, "mean_absolute_difference_as_percent_of_the_mean_size": 3.3, "mean_absolute_difference_in_changes_between_members_as_percent_of_their_mean_size": 3.9}}}, {"quantity": "Cl 2p3/2 binding energy from the clean face's vacuum level, in eV", "methods_and_checks": ["Plane-wave PAW DFT in VASP 6.6.1, as the difference of total energies with and without a core hole, corrected on a surface for the hole's periodic images. Each functional takes the same structure, which r²SCAN+rVV10 in our DFT code relaxed, mostly from a learned potential's proposal. Each element's binding energies are tied to one measured line, so the functionals' agreement on their size shows little, and it's their changes between members that test them. The runs have a frozen core, and on our test molecules r²SCAN's 2p shifts of Al, Si, P and S were on average 6 to 7% larger than all-electron PySCF's, by up to 0.6 eV, and some metals' were off by as large a share or more. A small shift whose initial- and final-state parts nearly cancel can be off by a larger one. A member with unlike atoms of an element gives the sort that its note names. Unless the quantity names an element, that atom can be of another element from one member to the next, as the one that binds comes first. Outside metals each face has its own zero, its vacuum level, so a change of binding energy between faces includes that of their potentials, and spectra wouldn't show it as it stands. Members can differ in their site and coverage, and their own records have the known errors."], "members": [{"member": "AlMe2Cl", "note": "2p3/2 of Cl in AlMe2Cl, bonded to Al, and to Al of the surface; its sort is unchecked against measurements", "r²SCAN": 204.9, "HSE06": 204.87, "PBEsol": 204.91}, {"member": "AlMeCl2", "note": "2p3/2 of Cl in AlMeCl2, bonded to Al, and to Al of the surface; its sort is unchecked against measurements", "r²SCAN": 204.93, "HSE06": 204.9, "PBEsol": 204.94}, {"member": "AlCl3", "note": "2p3/2 of Cl in AlCl3, bonded to Al, and to Al of the surface; its sort is unchecked against measurements", "r²SCAN": 204.99, "HSE06": 204.96, "PBEsol": 204.99}], "agreement": {"margin": 0.1, "all methods": {"on_each_member's_sign": {"agree": 3, "disagree": 0}, "on_each_pair's_order": {"agree": 0, "disagree": 0, "too_close_to_tell": 3}}, "HSE06 against r²SCAN": {"on_each_member's_sign": {"agree": 3, "disagree": 0}, "on_each_pair's_order": {"agree": 0, "disagree": 0, "too_close_to_tell": 3}, "mean_difference": -0.03, "mean_absolute_difference_as_percent_of_the_mean_size": 0.0, "mean_absolute_difference_in_changes_between_members_as_percent_of_their_mean_size": null}, "PBEsol against r²SCAN": {"on_each_member's_sign": {"agree": 3, "disagree": 0}, "on_each_pair's_order": {"agree": 0, "disagree": 0, "too_close_to_tell": 3}, "mean_difference": 0.00667, "mean_absolute_difference_as_percent_of_the_mean_size": 0.0, "mean_absolute_difference_in_changes_between_members_as_percent_of_their_mean_size": null}}}]}